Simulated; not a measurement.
{"step": "AlF* + H* → Al* + HF*", "face": "NiAl(110)", "about": "Part of a network of reactions for the thermal atomic layer deposition of NiAl on itself. The slab was cut from the crystal at rev-vdW-DF2's lattice (a = 2.881 Å), and is 6.2 Å thick, with its lowest 50% of atoms held and Al and Ni outermost. In rev-vdW-DF2 it had the lowest surface energy of 8 endings of 5 low-index faces that aren't polar, each in its smallest cell, at chemical potentials midway between those of the film's equilibria with its two neighbouring solids. In rev-vdW-DF2's tests of this slab with Cl, CO and an adatom, a finer k-mesh than the energies' moved an energy of adsorption by up to 0.02 eV (1.2%), a wider cell (where the site was the same) by 0.01 eV (1.1%), and more held layers by 0.04 eV (2.9%), where the percentages are of those energies' mean size.", "method": "Plane-wave PAW DFT in our DFT code. rev-vdW-DF2 made the structures and vibrations, from starts that learned potentials proposed, and r²SCAN+rVV10, optB88-vdW and RPBE are single points on those structures. optB88-vdW is close kin to rev-vdW-DF2, so their agreement shows little, and RPBE has no dispersion, so it binds large fragments too weakly. A star marks what is adsorbed. Each fragment is alone in its cell on a clean face, where a film that grows is crowded and rough. Energies are electronic, with no zero-point energy unless they say so. The slab is Al32Ni32, with its lowest 32 atoms held, in a cell of 0.94 nm² by 25 Å, with a dipole correction. Its k-mesh is 2×2 shifted for structures and 3×3 for energies, which are extrapolated from a Gaussian smearing of 0.2 eV. Each energy had a search for lower electronic states. rev-vdW-DF2's also tested for a magnet, and the other methods have spin only where it found one. Wavenumbers are with the slab held still, so by the reduced mass the stretch of a bond to one of its atoms is too low, by up to about half where that atom is much the lighter. Reactants and products are each at their lowest found, and apart, from runs that aren't among those timed here. Atoms count as bonded within 1.22 times the sum of their covalent radii plus 0.1 Å, and hollows of different stacking aren't told apart.", "search": "The learned potential PET-MAD began 18 scans and 40 guesses with the bonds half made, and refined the lowest, which it also tried at 24 other places. Another learned potential climbed from 32 copies of the lowest tops. DFT tried 3 of the lowest paths, and a lower one may exist. Moves between sites and conformers are taken to be faster than the step. One calculator jumped between all these structures, which is the likely cause of any warning on its trajectory's energy.", "known_errors": ["Against 15 barriers of small molecules on Ru, Rh, Ir and NiAl, derived from measurements (three are those of functionals that match molecular beams, one of them RPBE), the mean absolute error was 0.41 eV (46% of the mean size) in rev-vdW-DF2, 0.50 (55%) in r²SCAN+rVV10, 0.35 (39%) in optB88-vdW and 0.16 (18%) in RPBE. On average rev-vdW-DF2 put the 7 from the gas 0.56 eV (77%) too low, the 5 splittings on the surface 0.29 eV (31%) too low and the 3 recombinations 0.28 eV (22%) too high. In rev-vdW-DF2, 29 differences between them of over 0.2 eV (0.87 on average) were 58% off, and 86% had the right sign. So rev-vdW-DF2 missed our pass mark (0.2 eV and 25%, with differences under 50% off and 85% right in sign). RPBE met it. Trends between faces are barely tested. No measured case had a halogen, a precursor or a large ligand, or was on Mo or a silicide.", "In all 26 whole reactions that were checked against tabulated enthalpies (of metal halides, carbonyls and RuO₄), all four methods put the way from the gaseous precursor to the film too far uphill, by a mean 1.6 to 1.9 eV a molecule (47% to 57% of the mean size). Their spread doesn't show this error, and how it's shared among the steps is unknown.", "A random 162 steps were searched again on PET-MAD alone, about three times as hard and from another seed. In rev-vdW-DF2 its top was over 0.1 eV lower (about 14% of a typical barrier) in 24, and that much higher in 11. Only 10 of the lower ones were converged saddles that lead to the products, and those were at most 0.5 eV lower.", "As a test of the program alone, VASP made r²SCAN+rVV10 single points on the same structures for 1099 steps of smaller fragments without spin. Its barriers differed from our DFT code's by a mean 0.004 eV (0.6% of their mean size), and by at most 0.03."], "outcome": "In DFT a rough band between a minimum of the reactants and one of the products showed no saddle above both, so the top is the highest minimum on it.", "top_above_the_reactants_eV": {"rev-vdW-DF2": 2.31, "r²SCAN+rVV10": 2.68, "optB88-vdW": 2.32, "RPBE": 2.24, "range": "0.44 eV, 18% of their mean size (0.37 eV without RPBE)"}, "reaction_energy_eV": {"rev-vdW-DF2": 2.37, "r²SCAN+rVV10": 2.72, "optB88-vdW": 2.38, "RPBE": 2.36, "range": "0.36 eV, 15% of their mean size (0.35 eV without RPBE)", "signs": "agree"}, "rates": {"about": "By transition-state theory, at kT/h over the highest in free energy of the top and the two sides, with no tunnelling, diffusion or count of equivalent paths. Where two fragments meet, a constant is per site, and is to be multiplied by both coverages. The adsorbate's atoms vibrate harmonically on a rigid slab, with imaginary modes and those under 50 cm⁻¹ raised to that, which understates the entropy of what is loosely bound.", "°C": [200, 300, 400], "forward": {"rev-vdW-DF2_zero_point_change_to_the_top_eV": 0.05, "rev-vdW-DF2_prefactor_over_the_top_at_300_°C_per_s": "2.0e+14", "log10_rate_constant_per_s": {"rev-vdW-DF2": [-11.6, -6.9, -3.6], "r²SCAN+rVV10": [-15.4, -10.0, -6.3], "optB88-vdW": [-11.7, -7.0, -3.7], "RPBE": [-11.5, -6.8, -3.6], "range": [3.9, 3.2, 2.7], "range_without_RPBE": [3.8, 3.1, 2.7]}}, "backward": "In every method its free energy only falls, so it's at the theory's ceiling of kT/h, about 1e13 per s."}, "in_rev-vdW-DF2": {"apart": {"AlF*": "Al to 2 Al and 2 Ni", "H*": "H to 1 Al and 2 Ni", "Al*": "Al to 2 Al and 2 Ni", "HF*": "F to 1 Al"}, "along_the_path": {"before": {"eV_against_the_top_on_the_structures_mesh": -2.12, "parting_Al1–F2_Å": 1.66, "forming_F2–H3_Å": 2.76, "bonded": "Al to 2 Al and 2 Ni; H to 1 Ni"}, "top": {"eV_against_the_top_on_the_structures_mesh": 0.0, "parting_Al1–F2_Å": 3.18, "forming_F2–H3_Å": 0.96, "bonded": "Al to 2 Al and 2 Ni"}, "after": {"eV_against_the_top_on_the_structures_mesh": 0.0, "parting_Al1–F2_Å": 3.18, "forming_F2–H3_Å": 0.96, "bonded": "Al to 2 Al and 2 Ni"}}, "at_the_top": {"bonds_to_the_slab_Å": {"Al1–Ni(s)": [2.38, 2.39], "Al1–Al(s)": [2.82, 2.82]}, "own_bonds_Å": {"F2–H3": 0.96}, "bader_charge_e": 0.63, "bader_charges_e": {"Al1": 0.75, "F2": -0.75, "H3": 0.63}, "work_function_eV": {"clean": 4.89, "with_it": 5.07}, "d_band_centre_of_the_bonded_atoms_when_clean_eV": -1.53, "largest_move_of_a_slab_atom_Å": 0.1, "wavenumbers_cm-1": "29 38 96 131 146 227 352 428 3412", "structure_Å": "Al1 0.00 0.00 1.81; F2 -1.79 -2.32 3.04; H3 -1.83 -2.47 2.10; Al(s) -1.72 1.24 -0.04; Al(s) 1.74 -1.21 -0.04; Ni(s) 0.84 1.19 -0.08; Ni(s) -0.83 -1.17 -0.09"}}, "notes": ["In rev-vdW-DF2, r²SCAN+rVV10, optB88-vdW, RPBE the top lies below the reactants or the products, so the barrier is only the rise to the higher of those."], "run_times": ["a search for a fragment's poses with the learned potential PET-MAD (66 atoms): 137 s on 16 vCPUs (AMD EPYC).", "a search for a step's saddles with the learned potential PET-MAD (67 atoms): 2,065 s on 16 vCPUs (AMD EPYC).", "rev-vdW-DF2 search for a saddle and its ends in our DFT code, with the learned potential PET-MAD choosing the steps (67 atoms): 1,244 s on 16 vCPUs (AMD EPYC).", "rev-vdW-DF2 relaxation of a slab in our DFT code (64 atoms): 23 s on 16 vCPUs (AMD EPYC).", "rev-vdW-DF2 single point on a slab in our DFT code, with a search for lower electronic states, 3 runs (64 to 67 atoms): 12 to 245 s each on 16 vCPUs (AMD EPYC).", "r²SCAN+rVV10 single point on a slab in our DFT code, with a search for lower electronic states, 2 runs (64 to 67 atoms): 68 to 121 s each on 16 vCPUs (AMD EPYC).", "optB88-vdW single point on a slab in our DFT code, with a search for lower electronic states, 2 runs (64 to 67 atoms): 25 to 41 s each on 16 vCPUs (AMD EPYC).", "RPBE single point on a slab in our DFT code, with a search for lower electronic states, 2 runs (64 to 67 atoms): 17 to 31 s each on 16 vCPUs (AMD EPYC).", "searches for saddles and their ends with a learned potential, and not DFT (67 atoms): 14 s on one shared H100.", "rev-vdW-DF2 force constants of an adsorbate by finite differences in our DFT code (67 atoms): 189 s on 16 vCPUs (AMD EPYC)."]}